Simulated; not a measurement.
{"formula": "Y2NiGa8", "space_group": "P4/mmm", "property": "electric field gradients and quadrupole couplings", "method": {"name": "r²SCAN", "program": "our DFT code", "known_error": "In our tests on 74 crystals, 83 quadrupole couplings of various elements lay typically 10% from the measured ones, and within 25% four times in five, though small ones can be far off."}, "notes": ["The gradients are for atoms at rest. Vzz is the tensor's principal value of largest size. A coupling is the size of eQVzz/h, for the isotope's tabulated quadrupole moment Q (Stone, IAEA, INDC(NDS)-0833, 2021). A site's number counts its element's sites in the structure's order.", "The gradient at Ni is less sure than the known error says. In our repeats of gradients over 0.3 × 10²¹ V/m² that passed our other checks, our DFT code's and VASP's sizes differed by over a quarter at 17 of 48 sites of Ni and 12 of 44 of Ir, against 4% of all others."], "caution": "Some of these results are doubtful; see the notes after them.", "structure": {"cell": {"a": 4.228, "c": 10.987}, "sites": [["Y", "2g", 0, 0, 0.3075], ["Ni", "1a", 0, 0, 0], ["Ga", "2e", 0, 0.5, 0.5], ["Ga", "2h", 0.5, 0.5, 0.2992], ["Ga", "4i", 0, 0.5, 0.1174]], "relaxed_in": "r²SCAN", "starting_structure": "a calculated one from the Alexandria database"}, "values": {"sites": {"Y": {"Vzz_1e21_V_per_m2": null}, "Ni": {"Vzz_1e21_V_per_m2": -1.59, "asymmetry": 0.0, "isotope": "61Ni", "quadrupole_coupling_size_MHz": 6.21, "highest_NQR_line_MHz": 3.11}, "Ga1": {"Vzz_1e21_V_per_m2": 8.17, "asymmetry": 0.21, "Vzz_axis": "at right angles to c", "isotope": "69Ga", "quadrupole_coupling_size_MHz": 33.8, "highest_NQR_line_MHz": 17.0}, "Ga2": {"Vzz_1e21_V_per_m2": 6.08, "asymmetry": 0.0, "Vzz_axis": "along c", "isotope": "69Ga", "quadrupole_coupling_size_MHz": 25.1, "highest_NQR_line_MHz": 12.6}, "Ga3": {"Vzz_1e21_V_per_m2": 10.6, "asymmetry": 0.26, "Vzz_axis": "at right angles to c", "isotope": "69Ga", "quadrupole_coupling_size_MHz": 43.7, "highest_NQR_line_MHz": 22.1}}}, "ground_state": {"method": "r²SCAN", "program": "our DFT code", "energy_above_hull_meV_per_atom": 35, "magnetic_order": "none"}, "notes_on_the_results": {"notes": ["In 10²¹ V/m², Vzz comes out as +0.09 (asymmetry 0.00) at Y. That isn't given as a value, since it changes much with the k-points.", "By Löwdin's projections, Ga1's p orbital along the axis of Vzz holds 0.53 electrons, and the two across it 0.72 each on average; Ga2's p orbital along the axis of Vzz holds 0.60 electrons, and the two across it 0.73 each on average; Ga3's p orbital along the axis of Vzz holds 0.55 electrons, and the two across it 0.78 each on average. These counts move charge from anions to cations, so they compare only between sites with like neighbours, and to about 0.03 electron. In our tests such counts followed large changes of a gradient, but not always those of about 10%.", "At Ni, a coarser mesh of k-points may change the gradient by up to a quarter, or by 0.04 × 10²¹ V/m² where it is small."]}, "run_times": {"this_property": ["Our DFT code, r²SCAN single point with electric field gradients (11 atoms, 968 k-points): 13 s on 16 vCPUs (AMD EPYC).", "Our DFT code, r²SCAN single point with electric field gradients (11 atoms, 432 k-points): 20 s on 4 vCPUs (AMD EPYC).", "Our DFT code, r²SCAN single point (11 atoms, 432 k-points): 31 s on 4 vCPUs (AMD EPYC).", "Together these used 6.9 vCPU-minutes."]}}